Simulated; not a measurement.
{"formula": "MoBr3", "space_group": "P6_3/mcm", "property": "electric field gradients and quadrupole couplings", "method": {"name": "r²SCAN+U+rVV10 (U = 2.7 eV on Mo)", "program": "dft", "known_error": "In our tests on 74 crystals, none a known magnet or with a U, 83 quadrupole couplings lay typically 10% from the measured ones, but small ones can be far off, and in four salts with nearly degenerate d orbitals Fe's Mössbauer splittings were mostly 1.6 to 3 times too large."}, "notes": ["The gradients are for atoms at rest. Vzz is the tensor's principal value of largest size. A coupling is the size of eQVzz/h, for the isotope's tabulated quadrupole moment Q (Stone, IAEA, INDC(NDS)-0833, 2021).", "The gradients are those of the magnetic state, whose order, uneven filling of the orbitals or slight distortion can give a site a gradient or an asymmetry that the structure's symmetry forbids. Where it makes a site's atoms differ, the largest is given. An NQR line leaves out the hyperfine field of that order, which would split it.", "The remaining notes are on the crystal's structure and ground state.", "A real form can lie above another if it is made at high pressure or temperature. DFT can also misrank two forms, as r²SCAN puts rutile above anatase, and hcp Co above bcc.", "r²SCAN+U+rVV10 can choose the wrong magnetic order, or give one to a crystal that really has none."], "caution": "The crystal's structure or ground state is in some doubt; see the notes after the results.", "values": {"sites": {"Mo": {"Vzz_1e21_V_per_m2": -0.79, "asymmetry": 0.0, "isotope": "95Mo", "quadrupole_coupling_size_MHz": 0.42, "highest_NQR_line_MHz": 0.126}, "Br": {"Vzz_1e21_V_per_m2": -28.6, "asymmetry": 0.25, "Vzz_axis": "at right angles to c", "isotope": "79Br", "quadrupole_coupling_size_MHz": 213, "highest_NQR_line_MHz": 108}}}, "structure": {"cell": {"a": 6.557, "c": 6.422}, "sites": [["Mo", "2b", 0, 0, 0], ["Br", "6g", 0.3158, 0, 0.25]], "relaxed_in": "r²SCAN+U+rVV10 (U = 2.7 eV on Mo)", "starting_structure": "a calculated one from the Materials Project"}, "ground_state": {"method": "r²SCAN+U+rVV10", "program": "dft", "energy_above_hull_meV_per_atom": 31, "magnetic_order": "antiferromagnetic"}, "notes_on_the_results": {"notes": ["By Löwdin's projections, Br's p orbital along the axis of Vzz holds 1.93 electrons, and the two across it 1.69 each on average. These counts move charge from anions to cations, so they compare only between sites with like neighbours, and to about 0.03 electron. In our tests such counts followed large changes of a gradient, but not always those of about 10%.", "The remaining notes are on the crystal's structure and ground state.", "The crystal's relaxation moved far from the starting structure.", "The crystal lies 31 meV per atom above another structure of this formula, one built by analogy with a form of CrBr₃, in space group R-3.", "A U works against bonds between atoms of Mo or W, and favours moments in their place. In this crystal, atoms of Mo or W have moments, and their polyhedra share edges or faces. Not all such neighbours really bond. But if these do, their moments, their couplings and the gap may be false, and a form with shorter bonds may be more stable.", "The gap in r²SCAN+U+rVV10 may be too narrow, but a U on Mo or W can also open a gap in a crystal that is really a metal."]}, "run_times": {"this_property": ["r²SCAN+U+rVV10 single point with electric field gradients (8 atoms, 6×6×6 k-mesh, spin-polarised): 31 s on 4 vCPUs (AMD EPYC).", "r²SCAN+U+rVV10 single point (8 atoms, 6×6×6 k-mesh, spin-polarised): 36 s on 4 vCPUs (AMD EPYC).", "Together these used 4.5 vCPU-minutes."]}}